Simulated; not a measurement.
{"formula": "RbAgUS3", "space_group": "Cmcm", "property": "a calculation that gave no result", "of": {"calculation": "the electrons' response", "settings": {"functional": "hse06"}}, "method": {"name": "the electrons' response in HSE06, for the crystal as relaxed in r²SCAN+rVV10", "program": "dft"}, "notes": ["The remaining notes are on the crystal's structure and ground state.", "A partly filled 5f shell has several states in r²SCAN, and a calculation can end in one that is up to 0.1 eV per atom above the lowest, with another gap and another ranking of the magnetic orders.", "The ground state's moments on uranium are the spins alone, without the orbital moments that spin–orbit coupling brings. The real moments on uranium, and their order, may be quite different, or they may vanish.", "r²SCAN puts the filled 5f levels of uranium too high and the empty ones too low, so the real gap may be much wider than r²SCAN's.", "r²SCAN+rVV10 can choose the wrong magnetic order, or give one to a crystal that really has none."], "caution": "The crystal's structure or ground state is in some doubt; see the notes after the results.", "structure": {"cell": {"a": 4.108, "b": 14.315, "c": 10.503}, "sites": [["Rb", "4c", 0, 0.2587, 0.25], ["Ag", "4c", 0, 0.5461, 0.25], ["U", "4a", 0, 0, 0], ["S", "4c", 0, 0.9408, 0.25], ["S", "8f", 0, 0.376, 0.5401]], "relaxed_in": "r²SCAN+rVV10", "starting_structure": "a measured one from the Crystallography Open Database"}, "ground_state": {"method": "r²SCAN+rVV10", "program": "dft", "energy_above_hull_meV_per_atom": 0, "magnetic_order": "antiferromagnetic"}, "notes_on_the_results": {"notes": ["The hybrid's run starts from a semilocal one with whole bands filled, and that did not reach self-consistency, as can happen where it has no gap.", "The remaining notes are on the crystal's structure and ground state.", "In its magnetic order, a distortion shifts atoms by up to 0.01 Å, which is averaged out in the structure that is given."]}, "run_times": {"this_calculation": ["HSE06 single point (12 atoms, 24 k-points, spin-polarised): 11 min on 16 vCPUs (AMD EPYC).", "HSE06 DFPT permittivity and Born charges with their ground state, with its SCF unconverged, 2 runs (12 atoms, 24 k-points, spin-polarised): 46 to 98 s each on 32 vCPUs.", "Together these used 4.1 vCPU-hours."]}}